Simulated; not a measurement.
{"material": "amorphous SiO₂/largely crystalline HfO₂ with an oxide layer of 50% Tb and 50% Ti", "family": "dipole layers between amorphous silica and largely crystalline hafnia", "design": {"dopant": "Tb", "codopant": "Ti", "share": 50}, "added_cations_1e14_per_cm2": {"Tb": 3.63, "Ti": 3.63}, "method": "Learned potentials made this structure. NEP89 quenched the two films, and PET-MAD relaxed them, and then, with every mass set to 25 u, melted the middle of the stack at 5000 K, held it at 3200 K for 4.5 ps, cooled it to 1400 K in 9 ps and then to 100 K, and relaxed it. r²SCAN in our DFT code at 500 eV (PAW, Γ point, dipole correction) then relaxed it for up to 12 steps, towards 0.12 eV/Å. Atoms tagged 0 stayed where the potentials put them, and those tagged 2 moved as one body. The undoped stacks' and crystalline oxides' values were calculated beforehand in our DFT code, with the same PAW files. A threshold shift is the vacuum step of a blank, which is the same stack with a layer of HfO₂, less this stack's. The learned potential is poor for open 4f shells, so it melted Y in place of Tb, and only the DFT relaxation tells the two apart. There Tb is trivalent, with its 4f electrons held in the core, so their levels are left out of the gap.", "check_against_measurements": "This method missed its check: for six elements, differences between mean shifts were 0.32 V off, where 0.25 was allowed and predicting no change gives 0.44. That supports a large change's direction, and not its size. The other quantities are unchecked. No measured shift was compared for Tb. Measured with Ti alone, in other stacks: about +0.25 V for 1 nm of its oxide (Maeng et al., Applied Physics Letters 96, 082905, 2010).", "limits": "There is no silicon channel, gate metal or fixed charge, and the layer was put at the interface by hand. The potentials have no explicit long-range electrostatics. PET-MAD's energies favour large dipoles more than r²SCAN's do, so it probably exaggerates differences between layers. The slab's free faces can set its gap. The melt's height is fixed by an assumed volume for each oxide, which the added thickness mostly repeats.", "note": "This is one small glass. Its step scatters from glass to glass by 0.6 to 1.2 V, depending on the layer, so only the mean of many is a prediction. A state's shares are as our DFT code divides it among the atoms, and another division would give other shares.", "caution": "Some of these results are doubtful; see the notes after them.", "zero_of_the_shifts": "The blank only adds HfO₂ to HfO₂, which should shift nothing, yet its vacuum step lies 0.26 ± 0.05 V from that of the stack with no layer, for an unknown cause. So the zero of these shifts is unsure by about that much, and those from the blank were mostly more negative than the measured ones. This layer's mean shift is negative from the blank and positive from the stack with no layer, so the calculation doesn't show which way it moves a threshold.", "threshold_shift_of_all_cells_V": {"mean": -0.234, "standard_error": 0.068, "cells": 128, "mean_from_the_stack_with_no_layer": 0.031}, "r2SCAN": {"vacuum_step_hafnia_less_silica_eV": -0.609, "slab_gap_eV": 3.195, "highest_filled_state_shares": {"O": 0.95, "Si": 0.0, "Hf": 0.04, "Ti": 0.0, "Tb": 0.0}, "lowest_empty_state_shares": {"O": 0.2, "Si": 0.0, "Hf": 0.03, "Ti": 0.76, "Tb": 0.01}, "threshold_shift_V": -0.621, "largest_force_left_eV_per_angstrom": 0.287, "dopants": {"Tb": {"effective_coordination_number": 5.94, "oxygen_bond_angstrom": 2.318, "share_of_its_oxygens_on_Si": 0.48, "share_of_its_oxygens_on_Hf": 0.48}, "Ti": {"effective_coordination_number": 4.77, "oxygen_bond_angstrom": 1.893, "share_of_its_oxygens_on_Si": 0.11, "share_of_its_oxygens_on_Hf": 0.78}}, "Si_O_Si_bridges": 43, "oxygens_on_one_Si": 9, "O_O_bonds": 0}, "structure_from_the_learned_potentials": {"cell_angstrom": [10.5, 10.5, 29.0], "elements": "O Si O O Si Si O O O O O Si O Si O Si O O Si O O O O Si Si O Si O Si O Si O O O Si Si O O Si O O O Si O Si O Si Si Si O O O Si Si O O O Si O O O O O O O Si O O O O O O O O O Hf Hf O O O O O O O O Hf O O O O O O O Hf O O O O O O Hf Hf O O O O Hf O Hf Hf O O O Hf Hf O O O O Hf O O O Hf O Hf O O O Hf Hf Hf O Hf O Hf O Hf Hf Hf Hf O O Hf O Ti O Ti O O O O O Tb Tb O Ti Tb O O Tb O O Ti O O", "tags": "1000001100100110001011011011110010101011100100010011000011100010000010102122111222221221122212122111122111111221111212211121222222222211112211111111111111111111111111", "positions_angstrom": [[8.508, 9.386, 9.661], [5.124, 1.172, 6.265], [5.323, 3.706, 8.603], [8.865, 1.651, 5.968], [7.66, 2.62, 6.487], [10.136, 1.412, 6.938], [8.109, 1.649, 12.381], [3.798, 0.75, 10.399], [8.237, 4.099, 6.235], [4.528, 6.225, 8.609], [2.634, 7.875, 12.9], [8.641, 9.618, 8.095], [7.549, 8.554, 5.244], [4.085, 1.611, 11.784], [4.329, 3.187, 11.604], [0.167, 6.698, 8.629], [8.772, 8.165, 7.393], [3.753, 8.69, 9.07], [2.983, 10.077, 9.559], [9.89, 0.076, 7.817], [1.9, 4.231, 12.19], [5.432, 1.107, 12.549], [0.75, 8.021, 7.833], [9.723, 7.126, 11.649], [1.61, 8.97, 12.295], [2.434, 0.303, 8.129], [7.394, 8.672, 10.608], [8.162, 7.608, 11.539], [3.309, 4.459, 11.51], [3.147, 4.515, 9.901], [5.025, 7.752, 8.654], [9.002, 6.321, 5.425], [6.417, 1.739, 10.263], [10.246, 2.674, 7.967], [1.802, 1.186, 13.956], [6.013, 2.256, 8.8], [1.324, 10.139, 13.456], [3.163, 4.462, 7.206], [10.09, 2.788, 9.567], [4.045, 5.784, 12.127], [6.954, 9.912, 11.535], [3.552, 1.296, 5.885], [1.809, 5.321, 6.904], [2.905, 1.455, 12.832], [9.44, 5.14, 6.453], [1.423, 5.681, 8.457], [2.34, 0.419, 6.519], [3.891, 6.872, 13.326], [8.935, 7.883, 5.785], [7.305, 10.165, 7.371], [1.999, 9.511, 10.794], [3.794, 6.106, 14.777], [4.047, 4.688, 8.598], [1.264, 8.144, 6.284], [5.156, 1.198, 7.903], [0.493, 4.634, 6.183], [6.205, 8.001, 9.756], [6.802, 1.033, 11.682], [9.622, 4.131, 10.199], [9.471, 5.82, 7.931], [0.996, 1.225, 6.114], [10.416, 8.448, 5.38], [9.835, 5.859, 12.58], [2.024, 6.709, 6.037], [6.22, 2.295, 5.775], [6.49, 9.203, 6.322], [7.465, 2.416, 8.091], [5.609, 8.139, 7.178], [10.342, 7.039, 10.148], [2.268, 9.375, 5.997], [0.078, 1.769, 10.64], [5.518, 10.246, 5.588], [4.312, 4.954, 23.706], [2.619, 6.768, 18.098], [6.796, 10.203, 21.939], [8.271, 3.204, 23.326], [9.301, 6.661, 19.642], [2.882, 8.485, 19.978], [4.57, 1.921, 17.79], [1.546, 3.2, 21.94], [4.314, 8.452, 23.703], [6.793, 3.205, 21.943], [9.519, 3.212, 21.738], [4.314, 1.453, 23.703], [7.654, 9.772, 14.231], [5.681, 4.954, 22.233], [4.272, 10.206, 21.746], [6.657, 1.419, 16.387], [6.584, 5.403, 16.012], [1.546, 6.7, 21.942], [1.872, 1.448, 23.753], [9.566, 1.456, 23.692], [0.012, 1.43, 20.045], [0.433, 4.951, 22.225], [2.649, 10.053, 18.032], [7.126, 8.455, 23.754], [1.871, 4.948, 23.755], [7.947, 10.072, 17.843], [5.467, 10.114, 18.228], [8.14, 8.404, 19.797], [4.019, 6.767, 19.667], [0.436, 8.45, 22.223], [4.268, 6.706, 21.748], [5.418, 6.862, 18.197], [7.331, 3.193, 18.119], [0.154, 4.916, 20.042], [4.568, 1.534, 15.858], [2.816, 1.505, 19.839], [6.62, 8.463, 18.44], [0.436, 1.45, 22.222], [7.127, 1.453, 23.753], [5.416, 8.456, 20.131], [9.355, 0.723, 15.489], [9.293, 10.176, 19.599], [3.927, 3.17, 19.445], [1.872, 8.452, 23.754], [6.798, 8.331, 16.152], [6.795, 6.703, 21.944], [1.549, 10.201, 21.937], [8.375, 6.489, 15.99], [5.242, 7.791, 13.452], [2.898, 5.0, 19.937], [9.565, 4.956, 23.699], [9.041, 3.067, 19.63], [9.566, 8.452, 23.694], [8.272, 6.702, 23.327], [4.266, 3.209, 21.748], [9.519, 6.704, 21.738], [7.124, 4.953, 23.756], [3.017, 3.199, 23.332], [8.272, 10.202, 23.324], [5.684, 1.453, 22.232], [9.522, 10.204, 21.738], [3.019, 10.2, 23.329], [0.174, 8.428, 20.116], [6.544, 5.088, 18.388], [7.966, 6.652, 17.931], [1.481, 5.116, 18.538], [3.018, 6.7, 23.332], [5.684, 8.454, 22.231], [3.95, 10.309, 19.624], [9.421, 8.22, 15.734], [5.423, 4.902, 20.054], [1.455, 8.466, 18.514], [0.407, 1.994, 13.688], [4.814, 4.919, 15.822], [0.026, 8.476, 12.263], [6.476, 1.251, 18.302], [2.277, 3.387, 18.034], [0.118, 6.723, 18.106], [7.978, 1.305, 19.614], [0.056, 9.98, 18.054], [8.134, 4.962, 19.777], [8.578, 2.781, 16.246], [10.394, 3.769, 12.261], [4.784, 3.321, 15.026], [8.465, 9.72, 16.038], [1.338, 1.399, 18.121], [10.011, 2.916, 17.881], [2.462, 1.34, 15.426], [9.484, 0.232, 13.251], [4.678, 4.461, 17.594], [9.224, 4.801, 15.687], [6.0, 9.02, 14.584], [5.413, 1.551, 20.031], [4.81, 10.193, 15.073]]}, "structure_after_r2SCAN": {"cell_angstrom": [10.5, 10.5, 29.0], "elements": "O Si O O Si Si O O O O O Si O Si O Si O O Si O O O O Si Si O Si O Si O Si O O O Si Si O O Si O O O Si O Si O Si Si Si O O O Si Si O O O Si O O O O O O O Si O O O O O O O O O Hf Hf O O O O O O O O Hf O O O O O O O Hf O O O O O O Hf Hf O O O O Hf O Hf Hf O O O Hf Hf O O O O Hf O O O Hf O Hf O O O Hf Hf Hf O Hf O Hf O Hf Hf Hf Hf O O Hf O Ti O Ti O O O O O Tb Tb O Ti Tb O O Tb O O Ti O O", "tags": "1000001100100110001011011011110010101011100100010011000011100010000010102122111222221221122212122111122111111221111212211121222222222211112211111111111111111111111111", "positions_angstrom": [[8.537, 9.337, 9.647], [5.124, 1.172, 6.265], [5.323, 3.706, 8.603], [8.865, 1.651, 5.968], [7.66, 2.62, 6.487], [10.136, 1.412, 6.938], [7.856, 1.809, 12.637], [3.749, 0.644, 10.368], [8.237, 4.099, 6.235], [4.528, 6.225, 8.609], [2.472, 7.777, 12.624], [8.641, 9.618, 8.095], [7.549, 8.554, 5.244], [3.95, 1.531, 11.716], [4.107, 3.092, 11.519], [0.167, 6.698, 8.629], [8.772, 8.165, 7.393], [3.753, 8.69, 9.07], [2.925, 10.023, 9.501], [9.89, 0.076, 7.817], [1.607, 4.027, 11.997], [5.29, 1.038, 12.504], [0.75, 8.021, 7.833], [9.555, 7.113, 11.578], [1.457, 8.876, 12.07], [2.434, 0.303, 8.129], [7.356, 8.744, 10.571], [8.006, 7.619, 11.499], [3.008, 4.289, 11.321], [2.999, 4.277, 9.712], [5.025, 7.752, 8.654], [9.002, 6.321, 5.425], [6.377, 1.85, 10.304], [10.246, 2.674, 7.967], [1.541, 1.016, 13.729], [6.013, 2.256, 8.8], [1.132, 10.02, 13.196], [3.163, 4.462, 7.206], [9.806, 2.598, 9.572], [3.732, 5.684, 11.709], [7.068, 10.087, 11.432], [3.552, 1.296, 5.885], [1.809, 5.321, 6.904], [2.831, 1.271, 12.812], [9.44, 5.14, 6.453], [1.423, 5.681, 8.457], [2.34, 0.419, 6.519], [3.759, 6.766, 12.9], [8.935, 7.883, 5.785], [7.305, 10.165, 7.371], [1.827, 9.479, 10.602], [3.724, 5.984, 14.314], [4.047, 4.688, 8.598], [1.264, 8.144, 6.284], [5.156, 1.198, 7.903], [0.493, 4.634, 6.183], [6.156, 8.1, 9.748], [6.702, 1.158, 11.732], [9.445, 3.945, 10.267], [9.471, 5.82, 7.931], [0.996, 1.225, 6.114], [10.416, 8.448, 5.38], [9.668, 5.928, 12.583], [2.024, 6.709, 6.037], [6.22, 2.295, 5.775], [6.49, 9.203, 6.322], [7.465, 2.416, 8.091], [5.609, 8.139, 7.178], [10.242, 6.949, 10.126], [2.268, 9.375, 5.997], [-0.582, 1.346, 10.508], [5.518, 10.246, 5.588], [3.721, 4.29, 22.896], [1.922, 6.034, 17.27], [6.205, 9.539, 21.128], [7.68, 2.539, 22.515], [8.722, 6.044, 18.877], [2.308, 7.777, 19.112], [4.256, 1.449, 17.033], [0.955, 2.536, 21.129], [3.723, 7.788, 22.892], [6.202, 2.54, 21.132], [8.928, 2.548, 20.928], [3.723, 0.789, 22.892], [7.575, 9.496, 13.861], [5.09, 4.29, 21.422], [3.681, 9.541, 20.935], [6.272, 0.978, 15.636], [6.46, 4.633, 15.468], [0.956, 6.036, 21.131], [1.281, 0.784, 22.942], [8.975, 0.791, 22.881], [-0.533, 0.778, 19.181], [-0.158, 4.286, 21.414], [2.056, 9.347, 17.205], [6.535, 7.79, 22.943], [1.28, 4.284, 22.944], [7.408, 9.565, 17.132], [4.945, 9.521, 17.431], [7.582, 7.828, 19.056], [3.422, 6.04, 18.818], [-0.155, 7.785, 21.412], [3.677, 6.041, 20.937], [4.863, 6.256, 17.375], [6.931, 2.602, 17.419], [-0.414, 4.322, 19.267], [4.316, 1.139, 15.077], [2.293, 0.803, 18.946], [6.085, 7.846, 17.662], [-0.154, 0.785, 21.411], [6.536, 0.788, 22.942], [4.826, 7.811, 19.317], [9.279, 0.353, 15.095], [8.715, 9.586, 18.833], [3.382, 2.511, 18.662], [1.281, 7.787, 22.943], [6.596, 7.718, 15.49], [6.204, 6.039, 21.133], [0.958, 9.537, 21.126], [8.377, 5.923, 15.485], [5.149, 7.606, 12.777], [2.288, 4.312, 19.1], [8.974, 4.292, 22.888], [8.53, 2.502, 18.849], [8.976, 7.788, 22.883], [7.681, 6.037, 22.516], [3.676, 2.544, 20.937], [8.928, 6.04, 20.927], [6.534, 4.289, 22.946], [2.426, 2.535, 22.521], [7.682, 9.538, 22.513], [5.093, 0.788, 21.421], [8.931, 9.54, 20.927], [2.428, 9.535, 22.519], [-0.365, 7.698, 19.238], [6.081, 4.475, 17.672], [7.387, 6.081, 17.295], [0.83, 4.314, 17.688], [2.427, 6.035, 22.521], [5.094, 7.79, 21.42], [3.41, 9.6, 18.806], [9.237, 7.668, 15.074], [4.832, 4.262, 19.266], [0.925, 7.775, 17.64], [0.205, 1.848, 13.438], [4.61, 4.533, 15.162], [-0.138, 8.466, 12.061], [5.995, 0.672, 17.582], [1.83, 2.708, 17.24], [-0.654, 5.875, 17.062], [7.443, 0.723, 18.927], [-0.601, 9.247, 17.172], [7.574, 4.356, 19.121], [8.118, 2.347, 15.414], [10.017, 3.809, 12.452], [4.422, 2.993, 14.316], [8.457, 9.234, 15.58], [0.815, 0.758, 17.207], [9.617, 2.664, 17.136], [2.142, 0.966, 15.198], [9.326, 0.091, 12.784], [4.22, 3.939, 16.807], [9.016, 4.254, 14.65], [5.906, 8.672, 14.079], [4.865, 0.864, 19.266], [4.558, 9.721, 14.47]]}, "notes_on_the_results": {"known_limit": "Where our DFT code holds a lanthanide's 4f shell in the core, it uses pslibrary's PAW files with an added f projector. That projector was set by agreement with VASP, so a repeat in VASP isn't wholly independent. "}, "run_times": ["melt and quench of 2 cells with the learned potential PET-MAD, 64 runs (166 atoms): 2,041 to 7,983 s each on 4 vCPUs (AMD EPYC, Intel Xeon).", "r²SCAN relaxation in our DFT code, 128 runs (166 atoms): 125 to 1,268 s each on 16 vCPUs (AMD EPYC, Intel Xeon).", "HSE06 single point in our DFT code, 4 runs (166 atoms): 578 to 921 s each on 16 vCPUs (AMD EPYC, Intel Xeon)."]}